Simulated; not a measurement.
{"formula": "BaPd2As2", "space_group": "P4/mmm", "property": "relaxed structure and formation energy", "method": {"name": "r²SCAN", "program": "dft", "known_error": "On compounds other than oxides and halides in our tests, it missed measured formation enthalpies by 0.06 eV per atom and volumes by 1.6% on average. Its competing phases and elements may have used any of our builds. Put on one zero, their energies agreed within 0.13 meV per atom in nine of ten, but about one magnetic run in fifty ended in another state."}, "notes": ["A learned potential took the relaxation's first steps, and DFT finished it. No distortion of lower symmetry was looked for, except any that an order of spins or orbitals brings, so the crystal may be unstable against one.", "The hull is built from a list of measured and predicted phases of these elements, in the same method. Most of those were relaxed by a learned potential and then loosely by DFT, which in a few left the potential's cell as it was.", "In our tests the cohesive energies of 22 transition metals missed by 0.4 eV per atom on average, and a compound carries its elements' errors in proportion.", "The states at the Fermi level are averaged over about 0.1 eV.", "The formation energy is relative to bcc Ba, fcc Pd (ferromagnetic in r²SCAN, unlike the real metal; the moments lower that metal by about 10 meV per Pd atom) and black As (not its usual form)."], "values": {"formation_energy_eV_per_atom": -0.85, "energy_above_hull_meV_per_atom": 0, "cohesive_energy_eV_per_atom": 4.05, "band_gap_eV": 0.0, "states_at_fermi_level_per_eV_per_atom": 0.25, "unenhanced_sommerfeld_coefficient_mJ_per_K2_per_mol_of_atoms": 0.6, "density_g_per_cm3": 7.45, "volume_Å3_per_atom": 22.3, "magnetic_order": "none", "dimensions_of_bonding": 3, "is_polar": false, "nearest_neighbours_Å": {"Pd–As": 2.56, "Ba–As": 3.48}, "neighbours": {"Ba": "8 As at 3.48 Å [distorted BaAs₈ cube]", "Pd": "4 As at 2.56 Å and 4 Pd at 3.09 Å", "As": "4 Pd at 2.56 Å, 1 As at 2.64 Å and 4 Ba at 3.48 Å"}, "shortest_distances_of_other_pairs_Å": {"Ba–Pd": 3.64}, "lowest_mixture_of_other_formulas": [{"formula": "BaPd5As3", "space_group": "Cmcm", "share_of_atoms": 0.4, "formation_energy_eV_per_atom": -0.675, "structure_is_from": "Alexandria"}, {"formula": "BaPdAs2", "space_group": "Cmcm", "share_of_atoms": 0.356, "formation_energy_eV_per_atom": -0.924, "structure_is_from": "the Materials Project"}, {"formula": "Ba3Pd4As4", "space_group": "Pmmm", "share_of_atoms": 0.244, "formation_energy_eV_per_atom": -0.976, "structure_is_by_analogy": true}], "energy_above_that_mixture_meV_per_atom": -13}, "measured": ["The measured Debye temperature is 248 K, from the low-temperature heat capacity, on a single crystal (Anand et al., arXiv:1304.7148, 2013).", "The measured heat capacity is 24.8 J/(K·mol of atoms), at 300 K, by calorimetry (Anand et al., arXiv:1304.7148, 2013).", "The measured Sommerfeld coefficient is 4.79 mJ/K² per mole of formula units, from 0.45 to 5 K, from the heat capacity, on a single crystal (Anand et al., arXiv:1304.7148, 2013).", "Measured: Sommerfeld coefficient 0.958 mJ/(K² mol of atoms) (from 0.45 to 5 K, from the heat capacity, on a single crystal)."], "structure": {"cell": {"a": 4.376, "c": 5.822}, "sites": [["Ba", "1a", 0, 0, 0], ["Pd", "2e", 0, 0.5, 0.5], ["As", "2h", 0.5, 0.5, 0.2729]], "relaxed_in": "r²SCAN", "before_relaxation": {"source": "a calculated one from the Materials Project", "space_group": "P4/mmm", "cell": {"a": 4.376, "c": 5.785}, "sites": [["Ba", "1a", 0, 0, 0], ["Pd", "2e", 0, 0.5, 0.5], ["As", "2h", 0.5, 0.5, 0.2753]]}}, "notes_on_the_results": {"notes": ["Through its 8 As, Ba shares faces with 4 Ba, edges with 4 Ba and 8 Pd, and corners with 16 Pd. Through its 4 As, Pd shares edges with 4 Ba and 6 Pd, and corners with 8 Ba.", "Another structure of this formula, one from the Materials Project in space group I4/mmm, lies 2 meV per atom below the crystal, which counts as a tie, and its volume is about 5% smaller.", "No lower state came from starting with parallel spins."]}, "run_times": {"relaxation_and_ground_state": ["r²SCAN single point, 5 runs (5 atoms): from 5 s (294 k-points, light settings) to 14 s (294 k-points, spin-polarised, light settings) on 4 vCPUs, summing to 41 s.", "r²SCAN relaxation (5 atoms, 360 k-points, 5 steps): 13 s on 4 vCPUs (Intel Xeon).", "r²SCAN single point with band energies (5 atoms, 392 k-points, bands at 193 k-points): 8 s on 4 vCPUs (AMD EPYC 9R45).", "Together these used 4.1 vCPU-minutes."]}}